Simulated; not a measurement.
{"formula": "C9H12Cl2NO4P", "space_group": "P-1", "property": "refractive index and optical absorption", "method": {"name": "r²SCAN+rVV10 by independent particles, moved to HSE06's gap, without excitons, local fields, phonons or spin–orbit coupling", "program": "dft", "known_error": "In our tests on three crystals of molecules or rare-gas atoms the refractive index was 6 to 9% too high, partly because their relaxed cells are denser than the measured ones."}, "notes": ["Local fields, which are strong in a molecule or a molecular ion, would lower the index most along its bonds, and can halve the birefringence, though they hardly changed a carbonate's.", "The onsets rest on HSE06's gap, which is too narrow in such crystals, and leave out excitons, which lower a real edge and so take back much of that error, or reverse it. In our two tests, that gap lay 0.3 and 0.4 eV above the measured edge of absorption.", "Coordinates of k are in the reciprocal axes of the conventional cell.", "The remaining notes are on the crystal's structure and ground state.", "In a crystal of molecules, the gap in r²SCAN+rVV10 was typically 35 to 45% narrower than by G₀W₀ in our tests."], "structure": {"cell": {"a": 7.716, "b": 7.825, "c": 11.054, "alpha": 97.23, "beta": 110.54, "gamma": 101.56}, "sites": [["C", "2i", -0.0086, 0.2307, 0.4868], ["C", "2i", 0.0296, 0.7738, 0.3953], ["C", "2i", 0.0691, 0.8685, 0.8079], ["C", "2i", 0.1003, 0.3523, 0.72], ["C", "2i", 0.1403, 0.3594, 0.4765], ["C", "2i", 0.1744, 0.3836, 0.3611], ["C", "2i", 0.1541, 0.3507, 0.1377], ["C", "2i", 0.2483, 0.4814, 0.7139], ["C", "2i", 0.2683, 0.4874, 0.5946], ["H", "2i", 0.0348, 0.9662, 0.7476], ["H", "2i", 0.0254, 0.7383, 0.1679], ["H", "2i", 0.1137, 0.8648, 0.5997], ["H", "2i", 0.0939, 0.9253, 0.9092], ["H", "2i", 0.0336, 0.3777, 0.062], ["H", "2i", 0.1485, 0.8703, 0.3913], ["H", "2i", 0.198, 0.8341, 0.8047], ["H", "2i", 0.1995, 0.2447, 0.0929], ["H", "2i", 0.2901, 0.4986, 0.3759], ["H", "2i", 0.2725, 0.4708, 0.1814], ["H", "2i", 0.347, 0.5776, 0.8029], ["H", "2i", 0.4532, 0.7148, 0.6638], ["P", "2i", 0.4022, 0.9332, 0.1979], ["O", "2i", 0.0864, 0.3557, 0.8368], ["O", "2i", 0.1898, 0.881, 0.1498], ["O", "2i", 0.4079, 0.6121, 0.5869], ["O", "2i", 0.4926, 0.8775, 0.7797], ["N", "2i", 0.0917, 0.2911, 0.2394], ["Cl", "2i", 0.4895, 0.1557, 0.6315], ["Cl", "2i", 0.4852, 0.7838, 0.0743]], "relaxed_in": "r²SCAN+rVV10", "starting_structure": "a measured one from the Crystallography Open Database"}, "values": {"refractive_index_at_long_wavelengths": 1.79, "electronic_permittivity": 3.19, "refractive_index_at_589_nm": 1.86, "refractive_index_at_589_nm_by_polarisation": {"at 39° from b": 1.58, "at 51° from b": 1.79, "at 5° from c": 2.17}, "birefringence_at_long_wavelengths": 0.451, "birefringence_at_589_nm": 0.584, "abbe_number": 11, "onset_of_direct_absorption_at_1_per_μm_eV": 3.45, "onset_above_band_gap_eV": 0.01, "onset_of_direct_absorption_at_10_per_μm_eV": 3.5, "direct_absorption_at_589_nm_per_μm": 0, "efficiency_of_an_ideal_solar_cell_0.5_μm_thick_by_direct_absorption_percent": 1.5}, "ground_state": {"method": "r²SCAN+rVV10", "program": "dft", "energy_above_hull_meV_per_atom": 189, "magnetic_order": "none"}, "notes_on_the_results": {"notes": ["Every transition is moved up by 0.71 eV, which makes the least direct gap 3.45 eV, as in HSE06. That is also its band gap, to within 0.02 eV.", "The transition across r²SCAN+rVV10's least direct gap, at the zone-boundary point k = (0, 0, 0.5), is forbidden or nearly so: its Kane energy 2|p|²/m is under 0.01 eV. The first transition at that point whose mean Kane energy is 1 eV or more lies 0.07 eV higher. But absorption is strong just above that gap, so the transition across the least direct gap doesn't describe the edge.", "Some polarisation reaches 1 per μm at 3.45 eV, and at 4.09 eV all of them do, a spread of 0.64 eV. The first polarisation lies at 20° from c and the last at 13° from b, 72° apart.", "Up to 10 eV, the mean ε₂, smoothed by 0.1 eV, has peaks of 3.6 at 3.6 eV, 5.4 at 4.0 eV, 1.8 at 5.7 eV and 1.1 at 6.7 eV.", "The remaining notes are on the crystal's structure and ground state.", "Its volume ends 7% smaller than in the measured structure from which it began. The calculation leaves out thermal and zero-point expansion."]}, "run_times": {"this_property": ["HSE06 single point with band energies (58 atoms, 18 k-points, bands at 6 k-points): 19 s on 32 vCPUs (AMD EPYC).", "r²SCAN+rVV10 single point with independent-particle optics (58 atoms, 40 k-points, 239 bands, k·p interpolation between the k-points): 84 s on 16 vCPUs (Intel Xeon).", "r²SCAN+rVV10 single point with independent-particle optics (58 atoms, 40 k-points, 1 k-point for the optics, 82 empty bands): 25 s on 16 vCPUs (AMD EPYC).", "Together these used 39 vCPU-minutes."]}}